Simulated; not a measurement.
{"material": "Fm-3m Ni(110) on Pm-3m ThRh₃(110)", "family": "joints between two conductors", "design": {"substrate": "ThRh3", "film": "Ni", "fit": 1}, "method": "One abrupt interface between two stoichiometric slabs in vacuum, at 0 K, with the film strained to the substrate. Indices are on the axes of each space group's standard setting. Each crystal was relaxed beforehand in r²SCAN+rVV10 in VASP. The learned potential PET-MAD ranked its faces and endings, and with D3 chose the arrangement, and but for magnetic metals and some other magnets set the film's thinning and inner displacements and each slab's far face, which DFT holds as they are. r²SCAN+rVV10 in our DFT code (PAW, 480 eV, dipole correction) relaxed up to 6 Å on each side of the interface, and the same atoms of each slab alone, for up to three pairs of endings. The values are those of the pair with the highest work of separation less the cost of its two cuts, which is the potential's less what the bare slabs gain in DFT.", "check_against_measurements": {"summary": "The works were compared with published values for 30 pairs. The 6 pairs of solid elements, whose values rest on estimated surface energies, were 0.27 J/m² off (root mean square), but the 24 of a metal on a carbide, nitride or boride, mostly measured as liquid drops and then raised by 28% (the median by which the solid metals' calculated surface energies exceed their liquids' measured surface tensions), were 1.3 J/m² too high on average, and their differences hardly beat predicting none (1.15 against 1.26 J/m²). The work functions of 41 faces, nearly all of elements, were 0.31 eV off, and 0.11 eV too low on average. Works between other compounds, and the distance, are unchecked. About a fifth of the library was added after this comparison: most of its magnets, ordered alloys and semimetals, every crystal of over 24 atoms, and those with Pr, Nd or a noble gas.", "properties": {"work of separation": {"bar": "missed, with an error in a change of 1.18 J/m², against a bar of 0.45 and 1.44 for predicting no change", "least_change_taken_as_resolved": "1.45 J/m²"}, "contact potential": {"bar": "missed, with an error in a change of 0.41 eV, against a bar of 0.30 and 0.82 for predicting no change", "least_change_taken_as_resolved": "0.45 eV"}}}, "warnings": ["Nothing tests how far the two crystals would react in time, or whether this interface could be grown. Other faces, endings or oxygen contents can give very different values."], "substrate": {"formula": "ThRh3", "space_group": "Pm-3m", "lattice_lengths_A": [4.095, 4.095, 4.095], "face": "(110)", "cells_in_the_ending": 1, "outer_planes_before_relaxing": "Rh₂, ThRh at 1.4 Å, Rh₂ at 2.9 Å", "on_the_relaxed_bare_face": "each element's outermost atom lies at a depth of 0.0 Å for Rh and 1.0 Å for Th", "bare_work_function_eV": 4.29}, "film": {"formula": "Ni", "space_group": "Fm-3m", "lattice_lengths_A": [3.469, 3.469, 3.469], "face": "(110)", "cells_in_the_ending": 1, "outer_planes_before_relaxing": "Ni, Ni at 1.2 Å, Ni at 2.5 Å", "note": "The lattice lengths are the unstrained crystal's, and the bare levels the strained film's.", "bare_work_function_eV": 4.56}, "fit": "3 cells of Ni(110) on 1 of ThRh₃(110), with [1-1-2] along [001], in 23.7 Å² and 46 atoms; the film is strained by −3.6% and −3.6% in the plane and +4.0% along its normal", "values": {"work_of_separation_J_per_m2": 4.22, "shortest_distance_across_A": 2.35, "contact_potential_eV": 0.27}, "standard_errors": {"work_of_separation_J_per_m2": 0.09, "contact_potential_eV": 0.21, "shortest_distance_across_A": 0.04}, "definitions": {"work_of_separation_J_per_m2": "The energy to part the interface into two relaxed slabs, with the film still strained.", "shortest_distance_across_A": "The shortest distance between an atom of the substrate and one of the film.", "contact_potential_eV": "The film's work function less the substrate's, on the bare faces that join.", "standard_errors": "Rough allowances for tied endings, a field in a slab, charge in r²SCAN's bands or a semimetal's gap on the k-mesh. They aren't statistical, and leave out the method's own error."}, "search": ["the learned potential PET-MAD, with D3's dispersion, relaxed 30 placings of 3 pairs of endings, and has a work of separation of 4.64 J/m² for this one", "ThRh₃ ends, before relaxing and in one cell of its face, in Rh₂, ThRh at 1.4 Å, Rh₂ at 2.9 Å", "in the search, ferromagnetic Ni kept its bulk's structure throughout"], "other_endings": ["in the same DFT with ThRh₃ ending in Rh, ThRh at 1.4 Å, Rh₂ at 2.9 Å (the cut goes through a plane of Rh₂, and leaves it partly filled, with Rh), which ranks 0.25 J/m² behind: contact potential +0.69 eV and work of separation 4.04 J/m², with a bare work function of 3.87 eV for ThRh₃ and Ni–Rh nearest across (its joined cell's furthest atom, of Rh, moved 1.45 Å; less sure, for a rearranged joined cell)", "in the same DFT with ThRh₃ ending in ThRh, Rh₂ at 1.4 Å, ThRh at 2.9 Å, which ranks 1.28 J/m² behind: contact potential +1.28 eV and work of separation 2.95 J/m², with a bare work function of 3.28 eV for ThRh₃ and Ni–Rh nearest across (its joined cell's furthest atom, of Rh, moved 0.15 Å)", "another pair of endings ties with the first, in this ranking or in the potential's alone, so its values could have come first"], "bonding": "shortest distance across 2.35 Å (Ni–Rh, the film's atom first); contacts within 1.17 times their covalent radii and 0.7 Å of both atoms' shortest: Ni–Rh 33.7 per nm² at 2.35–3.01 Å", "structure": {"cell_A": [[4.095, 0.0, 0.0], [0.0, 5.791, 0.0], [0.0, 0.0, 36.0]], "symbols": "Th Rh Rh Rh Th Rh Rh Rh Th Rh Rh Rh Th Rh Rh Rh Ni Ni Ni Ni Ni Ni Ni Ni Ni Ni Ni Ni Ni Ni Ni Ni Ni Ni Ni Ni Ni Ni Ni Ni Ni Ni Ni Ni Ni Ni", "substrate_atoms": 16, "positions_from_the_learned_potential_A": [[0.0, 0.0, 6.53], [4.09, 2.89, 6.59], [2.05, 1.41, 7.85], [2.05, 4.37, 7.84], [4.09, 2.9, 9.34], [4.09, 5.79, 9.33], [2.05, 4.34, 10.8], [2.05, 1.45, 10.8], [4.09, 5.77, 12.21], [4.09, 2.89, 12.24], [2.06, 1.51, 13.6], [2.05, 4.31, 13.72], [4.05, 2.89, 15.21], [0.07, 0.01, 15.05], [1.66, 4.42, 16.56], [2.23, 1.08, 16.18], [2.86, 0.63, 29.47], [0.82, 0.63, 28.19], [2.86, 0.63, 26.92], [3.55, 4.49, 25.64], [2.86, 0.63, 24.37], [0.82, 0.63, 23.09], [2.86, 0.63, 21.82], [0.82, 0.63, 20.54], [2.86, 0.63, 19.27], [0.82, 0.63, 17.99], [0.13, 2.56, 29.47], [2.18, 2.56, 28.19], [0.13, 2.56, 26.92], [0.82, 0.63, 25.64], [0.13, 2.56, 24.37], [2.18, 2.56, 23.09], [0.13, 2.56, 21.82], [2.18, 2.56, 20.54], [0.13, 2.56, 19.27], [2.18, 2.56, 17.99], [1.5, 4.49, 29.47], [3.55, 4.49, 28.19], [1.5, 4.49, 26.92], [2.18, 2.56, 25.64], [1.5, 4.49, 24.37], [3.55, 4.49, 23.09], [1.5, 4.49, 21.82], [3.55, 4.49, 20.54], [1.5, 4.49, 19.27], [3.55, 4.49, 17.99]], "relaxed_positions_A": [[0.0, 0.0, 6.53], [4.09, 2.89, 6.59], [2.05, 1.41, 7.85], [2.05, 4.37, 7.84], [4.09, 2.9, 9.34], [4.09, 5.79, 9.33], [2.05, 4.34, 10.8], [2.05, 1.45, 10.8], [4.1, 5.78, 12.22], [4.1, 2.9, 12.23], [2.07, 1.53, 13.6], [2.04, 4.35, 13.71], [4.08, 2.93, 15.19], [0.05, 0.02, 15.1], [1.71, 4.47, 16.63], [2.21, 1.14, 16.2], [2.86, 0.62, 29.44], [0.81, 0.62, 28.16], [2.86, 0.62, 26.89], [3.54, 4.48, 25.61], [2.86, 0.62, 24.34], [0.81, 0.62, 23.07], [2.85, 0.63, 21.8], [0.79, 0.62, 20.53], [2.81, 0.6, 19.24], [0.68, 0.64, 17.97], [0.13, 2.55, 29.44], [2.18, 2.55, 28.16], [0.13, 2.55, 26.89], [0.81, 0.62, 25.61], [0.13, 2.55, 24.34], [2.18, 2.55, 23.08], [0.13, 2.55, 21.82], [2.18, 2.55, 20.54], [0.13, 2.53, 19.29], [2.18, 2.55, 18.08], [1.5, 4.48, 29.44], [3.54, 4.48, 28.16], [1.5, 4.48, 26.89], [2.18, 2.55, 25.61], [1.5, 4.48, 24.34], [3.55, 4.48, 23.07], [1.5, 4.48, 21.81], [3.55, 4.48, 20.55], [1.53, 4.48, 19.26], [3.65, 4.41, 18.02]], "largest_force_eV_per_A": 0.052}, "run_times": ["structure search with the learned potential PET-MAD and D3 (46 atoms): 94 s on 16 vCPUs (AMD EPYC).", "r²SCAN+rVV10 relaxation of a slab in our DFT code, 7 runs (16 to 46 atoms): 30 to 473 s each on 16 vCPUs (AMD EPYC, Intel Xeon).", "r²SCAN+rVV10 single point of a slab in our DFT code, 7 runs (16 to 46 atoms): 17 to 361 s each on 16 vCPUs (AMD EPYC, Intel Xeon)."]}